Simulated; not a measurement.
{"formula": "Nb5Mo4Mn", "space_group": "P4/mmm", "property": "Bader charges", "method": {"name": "r²SCAN, with Bader's analysis of the density", "program": "our DFT code", "known_error": "In our tests on over 100 crystals, our DFT code's and VASP's mean charges of an element differed by 0.01 e in the median, and by about 0.3 e at most, in perchlorates, where our DFT code's match a calculation with all the electrons."}, "notes": ["Sites are numbered by element in the order of the structure's list, and are given only where an element's atoms differ by 0.05 e or more.", "A Bader charge is not an oxidation state: in a salt it's usually smaller, and in an alloy it also counts how the atoms share the space.", "Our own script averages the atoms' charges, and gives any maximum of the density on a bond between two like atoms of a non-metal or metalloid to those atoms.", "Electrons between the atoms, as in an electride, count as an atom's unless the density has a maximum there.", "The remaining notes are on the crystal's structure and ground state.", "r²SCAN can give a metal moments that are too large, or that the real one lacks, and can choose the wrong order."], "values": {"mean_charges_e": {"Nb": 0.56, "Mo": -0.59, "Mn": -0.44}, "charges_of_unlike_sites_e": {"Nb1": 0.58, "Nb2": 0.58, "Nb3": 0.52}, "mean_basin_volumes_Å3": {"Nb": 15.3, "Mo": 18.2, "Mn": 15.2}}, "structure": {"cell": {"a": 3.212, "c": 15.95}, "sites": [["Nb", "1a", 0, 0, 0], ["Nb", "2g", 0, 0, 0.202], ["Nb", "2g", 0, 0, 0.4016], ["Mo", "2h", 0.5, 0.5, 0.1008], ["Mo", "2h", 0.5, 0.5, 0.3036], ["Mn", "1d", 0.5, 0.5, 0.5]], "relaxed_in": "r²SCAN", "starting_structure": "a calculated one from the Alexandria database"}, "ground_state": {"method": "r²SCAN", "program": "our DFT code", "energy_above_hull_meV_per_atom": 32, "magnetic_order": "antiferromagnetic"}, "run_times": {"this_property": ["Our DFT code, r²SCAN single point with Bader charges (20 atoms, 256 k-points, spin-polarised): 45 s on 16 vCPUs (AMD EPYC)."]}}